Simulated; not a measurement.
{"reaction": "Nb(OtBu)5 + H2O → Nb(OH)(OtBu)4 + tBuOH", "what": "Exchange of OtBu in pentakis(tert-butoxo)niobium with H2O, in the gas", "ligands": {"OtBu": "tert-butoxo", "OH": "hydroxo"}, "about": "Each species is calculated as one uncharged molecule in vacuum, in its lowest form found, whatever its form in a real solid, liquid or vapour. Molecules are chosen to fill series, and some have never been made.", "series": ["Exchange of X in NbX5 with H2O, in the gas"], "method": {"program": "The DFT code, in Gaussian basis sets, with all electrons and scalar relativity (X2C).", "structures": "Shapes, conformers and spins were searched with the learned potential OrbMol-v2. The lowest few of each spin were then relaxed in PBE0-D3(BJ), which also gave the harmonic vibrations. That used x2c-TZVPPall on C and H, and the energies' basis on other atoms.", "energies": "Single points on those structures, each with a search for lower electronic states, in x2c-TZVPPall (quadruple zeta from K on) with added diffuse functions, and with no counterpoise correction. Open shells are unrestricted, and so is a singlet where that lowers it. Each species has the spin that is lowest in ωB97M-V, which is the main method. ωB97M(2) is a double hybrid.", "thermal_terms": "An ideal gas at 1 bar, of rigid rotors with PBE0-D3(BJ)'s unscaled harmonic vibrations. The entropy of modes under about 100 cm⁻¹ is damped by Grimme's formula. Only one conformer counts, so entropies and free energies of floppy molecules are rough. All the methods share these terms, and the spin–orbit shift.", "charges_and_bond_orders": "Intrinsic charges and spin populations come from the DFT code's own form of intrinsic atomic orbitals, and bond orders are Wiberg–Mayer indices in similar orbitals.", "spin_orbit_coupling": "Its shift is that of self-consistent two-component PBE0, in a triple-zeta basis with spin–orbit core potentials on heavy atoms. A light degenerate radical has its first-order lowering instead, and a free F, Cl or Br atom has its hydride's shift plus that lowering (an atom's from the DFT code's built-in PBE atom)."}, "check_against_measurements": "This reaction counts as unchecked, as the check had too few cases like it. On 30 measured exchange enthalpies (nearly all the mean, per ligand, of replacing all of a centre's halides, methyls or hydrides with HF or water), ωB97M-V is off by a mean of 5 kJ/mol (11%), and passes the marks that were set beforehand.", "check_of_the_search": "Of 139 random reactions that were searched again, with 2.5 times the effort and other random starts, 0 of 263 species and 2 of 32 saddles came out over 4 kJ/mol lower. The largest fall in a barrier was 41 kJ/mol (13%). The reaction enthalpies moved by a mean of 0.1 kJ/mol (0.04%). That leaves out 1 whose repeat hadn't ended.", "products_less_reactants": {"enthalpy_at_298_K_kJ_per_mol": {"ωB97M-V": 4.1, "PBE0-D3(BJ)": 2.3, "r²SCAN-D4": -3.1, "ωB97M(2)": 2.7}, "agreement": "The 4 values leave its sign open, as at least one is within 4 kJ/mol of zero. They span 7 kJ/mol, or 174% of ωB97M-V's.", "its_parts_kJ_per_mol": {"ωB97M-V electronic energy": 2.5, "spin–orbit shift": 0.0, "PBE0-D3(BJ) zero-point energy": 6.5, "heating to 298 K": -4.9}, "PBE0-D3(BJ)_entropy_at_298_K_J_per_mol_K": 41, "ωB97M-V_Gibbs_energy_at_1_bar_kJ_per_mol": {"298 K": -8, "500 K": -18, "700 K": -29}, "D3(BJ)_dispersion's_part_of_PBE0's_value_kJ_per_mol": 27.2}, "barrier": {"path": "One step, in the reactant's spin, in which one molecule of the co-reactant binds to the centre, and passes a hydrogen to the leaving ligand's donor atom. No other mechanism was searched, and one may be faster. Any complex of the two reactants isn't calculated here. Where a Lewis acid meets a base such as NH3 or H2O, the barrier from their complex can be higher by 100 kJ/mol or more.", "search": "It's the lowest found in 48 tries with the learned potential OrbMol-v2, refined in PBE0-D3(BJ). Only the potential's own saddle, which lies close by, was followed downhill to both sides.", "check_against_measurements": "This kind of step is unchecked, as the check had no such case. A check on 9 measured activation energies (of β-hydride elimination from alkyls of B, Al and Ga, and of the decay of SiH4, Si2H6 and GeH4) missed its marks, as only 5 gave a saddle in PBE0. With ωB97M-V added for such saddles, 9 of the same cases give one, and ωB97M-V is off by a mean of 10 kJ/mol (6.3%), and most on Si2H6, whose saddle lies under its products. Its changes between like molecules are 83% off, and too few are clear for a verdict.", "notes": ["The saddle lies below the separate reactants, which first bind to each other.", "In enthalpy the saddle lies below the separate products, so parting those takes more than this barrier."], "from_the_separate_reactants_to_the_saddle_without_tunnelling": {"enthalpy_at_298_K_kJ_per_mol": {"ωB97M-V": -21.3, "PBE0-D3(BJ)": -20.3, "r²SCAN-D4": -28.3, "ωB97M(2)": -19.9}, "agreement": "The 4 values agree on its sign. They span 8 kJ/mol, or 40% of ωB97M-V's.", "its_parts_kJ_per_mol": {"ωB97M-V electronic energy": -16.6, "spin–orbit shift": 0.1, "PBE0-D3(BJ) zero-point energy": 2.1, "heating to 298 K": -6.9}, "PBE0-D3(BJ)_entropy_at_298_K_J_per_mol_K": -175, "ωB97M-V_Gibbs_energy_at_1_bar_kJ_per_mol": {"298 K": 31, "500 K": 66, "700 K": 100}, "D3(BJ)_dispersion's_part_of_PBE0's_value_kJ_per_mol": -16.2}, "saddle_in_PBE0-D3(BJ)": {"imaginary_wavenumber_cm⁻¹": 885, "breaking": [{"bond": "O–H", "length_Å": 1.229, "order": 0.4}, {"bond": "Nb–O", "length_Å": 2.171, "order": 0.39}], "forming": [{"bond": "O–H", "length_Å": 1.188, "order": 0.43}, {"bond": "Nb–O", "length_Å": 2.221, "order": 0.36}], "moving_hydrogen's_intrinsic_charge_e": 0.36, "centre's_intrinsic_charge_e": 1.79, "atoms_Å": "Nb 0.000 0.000 0.000; C -1.121 3.391 -0.670; C -1.998 2.478 0.177; C -2.439 3.208 1.438; C -3.215 2.012 -0.611; O -1.252 1.346 0.560; H -0.789 2.871 -1.569; H -0.239 3.688 -0.101; H -1.666 4.290 -0.965; H -1.571 3.503 2.029; H -3.005 4.107 1.184; H -3.073 2.568 2.053; H -3.844 1.369 0.010; H -3.818 2.861 -0.941; H -2.899 1.447 -1.488; C 3.614 0.371 1.103; C 2.894 1.304 0.141; C 3.308 1.020 -1.295; C 3.151 2.758 0.504; O 1.502 1.086 0.249; H 3.348 -0.664 0.888; H 4.695 0.484 1.009; H 3.332 0.592 2.133; H 4.374 1.208 -1.435; H 3.099 -0.020 -1.548; H 2.750 1.662 -1.979; H 2.617 3.418 -0.182; H 4.217 2.989 0.449; H 2.802 2.959 1.518; C 0.209 -1.292 4.301; C -0.358 -0.255 3.342; C 0.392 1.059 3.486; C -1.845 -0.054 3.598; O -0.174 -0.763 2.025; H -0.313 -2.243 4.184; H 1.268 -1.455 4.094; H 0.102 -0.964 5.338; H 0.268 1.458 4.495; H 1.456 0.907 3.305; H 0.022 1.790 2.769; H -2.379 -1.003 3.505; H -2.255 0.652 2.877; H -2.016 0.333 4.604; C 1.538 -3.367 1.193; C 1.361 -2.948 -0.260; C 2.680 -3.079 -1.010; C 0.282 -3.795 -0.923; O 0.969 -1.596 -0.300; H 1.889 -4.399 1.247; H 2.267 -2.724 1.689; H 0.596 -3.284 1.732; H 2.572 -2.738 -2.041; H 3.008 -4.120 -1.025; H 3.457 -2.483 -0.530; H -0.678 -3.617 -0.439; H 0.188 -3.541 -1.980; H 0.532 -4.855 -0.849; C 0.598 -0.817 -3.677; C -0.654 -0.142 -3.138; C -1.835 -1.101 -3.143; C -0.968 1.108 -3.946; O -0.410 0.256 -1.805; H 0.443 -1.144 -4.707; H 0.849 -1.684 -3.068; H 1.440 -0.125 -3.654; H -1.627 -1.960 -2.504; H -2.729 -0.605 -2.764; H -2.039 -1.452 -4.156; H -1.857 1.607 -3.557; H -0.131 1.808 -3.901; H -1.146 0.852 -4.992; O -1.666 -1.417 0.386; H -1.100 -1.254 1.465; H -2.496 -0.938 0.407"}}, "rates": {"method": "Transition-state theory for this one path, with no tunnelling or recrossing, for a free precursor molecule in 100 Pa of the co-reactant. It's capped where the step or its reverse would outrun the collisions of hard spheres 5 Å across. Where the two bind by over about 90 kJ/mol, most of the precursor can be held as their complex, and reacts more slowly than this. It's the forward rate alone, in the high-pressure limit, so a small molecule at a reactor's pressure can be far slower, and a surface far faster. The rates aren't checked against measurements, and an error of 10 kJ/mol changes one 8-fold at 300 °C. The methods share their entropies, whose error can be tenfold too, and isn't in the spread.", "200 °C": {"log10_of_the_rate_per_s": {"ωB97M-V": 3.2, "PBE0-D3(BJ)": 3.1, "r²SCAN-D4": 4.0, "ωB97M(2)": 3.1}, "spread_across_methods_in_powers_of_ten": 0.9, "in_ωB97M-V": {"set_by": "the saddle", "ΔH_kJ_per_mol": -22, "log10_of_the_prefactor_of_exp(−ΔH/RT)_per_s": 0.8}}, "300 °C": {"log10_of_the_rate_per_s": {"ωB97M-V": 2.9, "PBE0-D3(BJ)": 2.8, "r²SCAN-D4": 3.6, "ωB97M(2)": 2.8}, "spread_across_methods_in_powers_of_ten": 0.8, "in_ωB97M-V": {"set_by": "the saddle", "ΔH_kJ_per_mol": -21, "log10_of_the_prefactor_of_exp(−ΔH/RT)_per_s": 1.0}}, "400 °C": {"log10_of_the_rate_per_s": {"ωB97M-V": 2.7, "PBE0-D3(BJ)": 2.7, "r²SCAN-D4": 3.3, "ωB97M(2)": 2.6}, "spread_across_methods_in_powers_of_ten": 0.7, "in_ωB97M-V": {"set_by": "the saddle", "ΔH_kJ_per_mol": -21, "log10_of_the_prefactor_of_exp(−ΔH/RT)_per_s": 1.1}}}, "species": [{"species": "Nb(OtBu)5", "name": "pentakis(tert-butoxo)niobium", "formula": "C20H45NbO5", "spin": "singlet", "starts_relaxed": {"by the learned potential": 56, "by DFT, until clearly higher": 3}, "in_PBE0-D3(BJ)": {"bonds_to_the_centre": [{"ligand": "OtBu", "count": 2, "distances_Å": {"Nb–O": 1.916}, "bond_order": 0.86, "relaxed_force_constant_N_per_m": 287, "ligand's_intrinsic_charge_e": -0.38}, {"ligand": "OtBu", "count": 2, "distances_Å": {"Nb–O": 1.884}, "bond_order": 0.96, "relaxed_force_constant_N_per_m": 329, "ligand's_intrinsic_charge_e": -0.34}, {"ligand": "OtBu", "count": 1, "distances_Å": {"Nb–O": 1.901}, "bond_order": 0.92, "relaxed_force_constant_N_per_m": 303, "ligand's_intrinsic_charge_e": -0.36}], "angles_degrees": {"O–Nb–O": [87, 89, 90, 91, 93, 113, 120, 126, 175]}, "centre's_charge_e": {"intrinsic": 1.79, "Bader": 2.89}, "dipole_moment_D": 0.82, "highest_filled_level_eV": -7.06, "orbital_gap_eV": 6.26, "zero_point_energy_kJ_per_mol": 1650.7, "entropy_at_298_K_J_per_mol_K": 892, "strongest_harmonic_infrared_bands_[cm⁻¹,km/mol]": [[1008, 918], [1020, 655], [1210, 512], [1220, 398], [3135, 450]], "atoms_Å": "Nb 0.000 0.000 0.000; C -0.993 3.424 -0.799; C -1.819 2.644 0.216; C -1.946 3.435 1.511; C -3.196 2.329 -0.353; O -1.167 1.433 0.505; H -0.883 2.845 -1.718; H 0.000 3.624 -0.395; H -1.470 4.376 -1.041; H -0.957 3.628 1.930; H -2.443 4.391 1.337; H -2.527 2.873 2.245; H -3.800 1.788 0.377; H -3.724 3.246 -0.624; H -3.096 1.709 -1.244; C 3.810 0.516 0.417; C 2.793 1.391 -0.296; C 2.796 1.115 -1.793; C 3.067 2.862 -0.021; O 1.506 1.108 0.233; H 3.600 -0.535 0.222; H 4.820 0.739 0.069; H 3.766 0.687 1.493; H 3.767 1.361 -2.226; H 2.584 0.063 -1.985; H 2.034 1.720 -2.288; H 2.335 3.487 -0.534; H 4.064 3.139 -0.369; H 3.003 3.062 1.050; C -1.275 -2.272 3.367; C -1.391 -0.916 2.686; C -0.754 0.164 3.547; C -2.851 -0.599 2.400; O -0.688 -1.009 1.457; H -1.676 -3.055 2.721; H -0.232 -2.505 3.587; H -1.833 -2.279 4.306; H -1.255 0.233 4.515; H 0.299 -0.070 3.722; H -0.818 1.131 3.050; H -3.285 -1.374 1.766; H -2.932 0.356 1.887; H -3.423 -0.552 3.330; C 2.080 -2.942 1.231; C 1.526 -2.853 -0.186; C 2.619 -3.164 -1.200; C 0.360 -3.823 -0.345; O 1.058 -1.548 -0.420; H 2.428 -3.954 1.446; H 2.918 -2.256 1.360; H 1.304 -2.676 1.947; H 2.233 -3.090 -2.218; H 3.008 -4.174 -1.052; H 3.446 -2.460 -1.097; H -0.439 -3.554 0.347; H -0.032 -3.788 -1.363; H 0.676 -4.847 -0.136; C -0.102 -1.369 -3.581; C -1.221 -0.604 -2.891; C -2.333 -1.542 -2.447; C -1.765 0.478 -3.812; O -0.698 0.040 -1.747; H -0.478 -1.878 -4.471; H 0.323 -2.107 -2.905; H 0.692 -0.684 -3.882; H -1.940 -2.300 -1.767; H -3.112 -0.982 -1.927; H -2.782 -2.048 -3.304; H -2.564 1.035 -3.323; H -0.970 1.178 -4.079; H -2.161 0.039 -4.729"}}, {"species": "H2O", "name": "water", "formula": "H2O", "smiles": "O", "spin": "singlet"}, {"species": "Nb(OH)(OtBu)4", "name": "tetrakis(tert-butoxo)(hydroxo)niobium", "formula": "C16H37NbO5", "spin": "singlet", "starts_relaxed": {"by the learned potential": 48, "by DFT, until clearly higher": 2}, "in_PBE0-D3(BJ)": {"bonds_to_the_centre": [{"ligand": "OH", "count": 1, "distances_Å": {"Nb–O": 1.954}, "bond_order": 0.84, "relaxed_force_constant_N_per_m": 292, "ligand's_intrinsic_charge_e": -0.44}, {"ligand": "OtBu", "count": 1, "distances_Å": {"Nb–O": 1.911}, "bond_order": 0.88, "relaxed_force_constant_N_per_m": 307, "ligand's_intrinsic_charge_e": -0.37}, {"ligand": "OtBu", "count": 3, "distances_Å": {"Nb–O": 1.878}, "bond_order": 0.96, "relaxed_force_constant_N_per_m": 343, "ligand's_intrinsic_charge_e": -0.34}], "angles_degrees": {"O–Nb–O": [84, 86, 90, 93, 94, 116, 122, 123, 170]}, "centre's_charge_e": {"intrinsic": 1.8, "Bader": 2.88}, "dipole_moment_D": 1.5, "highest_filled_level_eV": -7.36, "orbital_gap_eV": 6.58, "zero_point_energy_kJ_per_mol": 1357.7, "entropy_at_298_K_J_per_mol_K": 798, "strongest_harmonic_infrared_bands_[cm⁻¹,km/mol]": [[1014, 565], [1029, 1053], [1210, 387], [1220, 437], [3135, 323]], "atoms_Å": "Nb 0.000 0.000 0.000; O -0.617 1.803 -0.429; H -1.550 1.839 -0.644; C -2.593 -2.083 -1.993; C -2.912 -0.847 -1.163; C -4.100 -1.109 -0.248; C -3.204 0.340 -2.073; O -1.791 -0.557 -0.367; H -2.370 -2.927 -1.338; H -3.437 -2.350 -2.631; H -1.718 -1.901 -2.618; H -4.992 -1.346 -0.831; H -3.892 -1.949 0.417; H -4.312 -0.230 0.363; H -3.465 1.224 -1.486; H -2.334 0.571 -2.691; H -4.046 0.123 -2.733; C -1.105 -2.732 2.229; C -0.751 -1.351 2.757; C -2.001 -0.552 3.088; C 0.160 -1.455 3.970; O -0.018 -0.658 1.759; H -1.662 -3.300 2.977; H -1.714 -2.646 1.329; H -0.197 -3.284 1.982; H -2.628 -0.451 2.203; H -1.727 0.445 3.439; H -2.579 -1.047 3.871; H -0.340 -1.983 4.784; H 1.072 -1.995 3.712; H 0.437 -0.459 4.319; C 2.629 -2.344 -0.606; C 1.820 -1.836 -1.791; C 1.353 -2.995 -2.657; C 2.624 -0.841 -2.612; O 0.651 -1.189 -1.311; H 3.523 -2.870 -0.947; H 2.934 -1.513 0.030; H 2.028 -3.036 -0.012; H 2.206 -3.546 -3.059; H 0.754 -2.627 -3.492; H 0.740 -3.681 -2.070; H 3.519 -1.314 -3.022; H 2.928 -0.001 -1.989; H 2.022 -0.461 -3.439; C 2.490 2.838 -0.800; C 2.507 1.964 0.447; C 1.978 2.735 1.649; C 3.907 1.435 0.723; O 1.664 0.853 0.241; H 2.872 2.286 -1.660; H 3.117 3.720 -0.654; H 1.470 3.155 -1.015; H 1.952 2.086 2.527; H 2.615 3.594 1.868; H 0.966 3.088 1.446; H 3.899 0.783 1.598; H 4.599 2.259 0.909; H 4.276 0.863 -0.131"}}, {"species": "tBuOH", "name": "tert-butanol", "formula": "C4H10O", "smiles": "CC(C)(C)O", "spin": "singlet"}], "run_times": ["search over shapes, conformers and spins, with the learned potential OrbMol-v2, 4 runs (3 to 71 atoms): 13 to 2,179 s each on 4 vCPUs (AMD EPYC).", "PBE0-D3(BJ) relaxations and vibrations, in the DFT code (71 atoms): 152 s on one H200.", "single points in four functionals, with PBE0's charges and bond orders, in the DFT code, 2 runs (71 to 74 atoms): 47 to 57 s each on one H200.", "PBE0-D3(BJ) relaxations and vibrations, in the DFT code, 2 runs (3 to 15 atoms): 7 to 30 s each on 4 vCPUs (AMD EPYC).", "single points in four functionals, with PBE0's charges and bond orders, in the DFT code, 2 runs (3 to 15 atoms): 13 to 38 s each on 4 vCPUs (AMD EPYC).", "PBE0-D3(BJ) relaxations and vibrations, in the DFT code (59 atoms): 1,872 s on 32 vCPUs (Intel Xeon).", "single points in four functionals, with PBE0's charges and bond orders, in the DFT code (59 atoms): 532 s on 32 vCPUs (Intel Xeon).", "PBE0 single points without and with spin–orbit coupling, in the DFT code, 2 runs (71 to 74 atoms): 58 to 68 s each on 32 vCPUs (AMD EPYC).", "PBE0 single points without and with spin–orbit coupling, in the DFT code, 2 runs (3 to 15 atoms): 3 to 5 s each on 4 vCPUs (AMD EPYC).", "PBE0 single points without and with spin–orbit coupling, in the DFT code (59 atoms): 91 s on 16 vCPUs (AMD EPYC).", "search for the saddle point, with the learned potential OrbMol-v2 (74 atoms): 7,320 s on 4 vCPUs (AMD EPYC).", "PBE0-D3(BJ) saddle search and vibrations, in the DFT code (74 atoms): 58 s on one H200."]}